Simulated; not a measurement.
{"formula": "Ca3Rh4P4", "space_group": "Immm", "property": "optical response and colour of a metal", "method": {"name": "r²SCAN", "program": "dft", "known_error": "In our tests on 21 metals, its reflectance near 633 nm missed the measured one by 4 percentage points in the median, but by 19 to 28 in copper, TiN and AuAl₂, and in an earlier test by 38 in VN."}, "notes": ["The spectrum is that of independent particles, without local fields or spin–orbit coupling. The free electrons' damping isn't calculated, but taken as 0.1 eV. The transitions between bands are smeared by 0.1 eV, and their lifetimes, which would smooth peaks and dips, are left out.", "A reflectance is a flat surface's at normal incidence, and the colour is that of its mirror reflection in daylight. They and ε are means over polarisations. The film is free-standing and has that mean ε, and the sunlight is AM1.5G. The sphere is far smaller than the wavelength, and a value for a range is a mean over photon energy.", "The lowest plasmon is taken as the first energy at which ε₁ rises through zero with an ε₂ under 2, or under 5 if that zero is sharp. The strongest peak of energy loss can lie far higher. Over 8 eV ε₁ often grazes zero, so the plasmon can be many eV wide, and another zero could have counted. Its energy hasn't been tested against measurement."], "values": {"unscreened_plasma_energy_of_free_electrons_eV": 2.9, "least_unscreened_plasma_energy_over_polarisations_eV": 2.39, "polarisation_of_plasmon_and_onset": "along a", "lowest_plasmon_eV": 17.91, "interband_onset_eV": null, "reflectance_percent": {"450 nm": 44, "550 nm": 50, "633 nm": 53, "650 nm": 52}, "permittivity_at_633_nm": {"ε1": -2.1, "ε2": 16}, "interband_ε2": {"0.5 eV": 76, "0.75 eV": 44, "1 eV": 23, "1.25 eV": 23, "1.5 eV": 18, "2 eV": 15, "3 eV": 8.6, "5 eV": 5.8}, "plasmonic_quality_−ε1/ε2_at_633_nm": 0.13, "colour_CIELAB": {"L*": 76, "a*": -1, "b*": 6, "C*": 6}, "sunlight_absorbed_by_an_opaque_piece_percent": 47, "daylight_through_a_10_nm_film_percent": 34, "width_of_hyperbolic_range_eV": 0.0, "absorption_of_a_small_sphere_in_water_um2_per_um3": {"400 to 700 nm": 21, "700 to 1350 nm": 6.2}, "mean_interband_ε2_from_800_to_2500_nm": 34}, "structure": {"cell": {"a": 4.004, "b": 4.055, "c": 23.478}, "sites": [["Ca", "2a", 0, 0, 0], ["Ca", "4j", 0.5, 0, 0.1424], ["Rh", "4i", 0, 0, 0.2475], ["Rh", "4j", 0.5, 0, 0.4026], ["P", "4i", 0, 0, 0.4514], ["P", "4j", 0.5, 0, 0.3058]], "relaxed_in": "r²SCAN", "starting_structure": "a guess, made by putting other elements into another crystal's structure, and relaxing or resizing it with learned potentials"}, "ground_state": {"method": "r²SCAN", "program": "dft", "energy_above_hull_meV_per_atom": 9, "magnetic_order": "none"}, "notes_on_the_results": {"notes": ["The free electrons' plasma energy is 2.90 eV (3.4 along a, 2.9 along b and 2.4 along c). The plasmon is given for light polarised along a, where the crystal conducts best. That polarisation's ε₁ first rises through zero at 2.99 eV, but with an ε₂ of 7.3 that is too damped to count as a plasmon. The lowest zero that is sharp, or has little loss, is the plasmon at 17.91 eV.", "For light polarised along a, the ε₂ of the transitions between bands is already over 1 at 0.3 eV, the lowest energy that is looked at, so no onset is given. A clear window, in which it stays under 1 just above the plasmon, is looked for only where the plasmon lies under 5 eV.", "At 633 nm, by axis, ε is −2.0 + 15i along a, 7.4 + 12i along b and −12 + 20i along c. Depending on the polarisation, it reflects 52% along a, 39% along b and 67% along c, a contrast of 28 points.", "The absorption of a small sphere of it in water has no strong, clear peak between 0.5 and 5 eV, but rises to 52 μm² per μm³ by 5 eV. The sphere's plasmon needs ε₁ near −3.5 and a small ε₂.", "From 0.78 eV to 3.60 eV, ε₁ is negative for one polarisation and positive for another, and that is the widest of several such stretches. But to count as hyperbolic it has to be larger in size than ε₂ in both, and no such range is 0.05 eV wide. Within that stretch it comes nearest at 2.16 eV, where ε is −1.4 + 12i along a, 7.2 + 11i along b and −11 + 14i along c."]}, "run_times": {"this_property": ["r²SCAN single point with independent-particle optics (11 atoms, 324 k-points, 162-point k-mesh for the optics, 153 bands, k·p interpolation between the k-points): 3.1 min on 4 vCPUs (AMD EPYC)."]}}